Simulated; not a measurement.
{"formula": "BaNi2P4", "space_group": "Immm", "property": "Seebeck coefficient against doping and temperature", "of": {"carriers": "electrons"}, "method": {"name": "Boltzmann equation at a constant relaxation time, on r²SCAN's bands with spin–orbit coupling", "program": "The DFT code and BoltzTraP2 26.3.1", "known_error": "In our tests on six undoped semimetals at 300 K, it had the wrong sign in four, and missed the measured coefficients by 9 to 177 μV/K. In later tests with the DFT code on ScAs and WSi₂, whose bands overlap by over 1 eV, it had the right signs, and missed their small coefficients by up to 7 μV/K. Our only test on a doped crystal whose bands overlap by over 0.1 eV in r²SCAN was Cu₃SbSe₄, which is really a semiconductor, and there it missed measured coefficients by up to 340 μV/K."}, "notes": ["Each mass is that of one parabolic band with as many electrons and the same conductivity or Seebeck coefficient. Those are of the electrons alone, and count the undoped crystal's own among them.", "The values without an axis are for grains of all orientations side by side.", "While one sign of carrier conducts, the coefficient depends on how the relaxation time changes with energy, and not on its length. The second set of values has scattering in proportion to the density of states, which in doped crystals missed measurements by more, nearly always falling short, and sometimes had the wrong sign. Among undoped semimetals it had the measured sign in CoSi, NbP, NbAs, TaAs and ScAs, but on r²SCAN's bands not in Fe₂VAl.", "Doping only moves the Fermi level in the static crystal's bands, which is crude at 10²¹ per cm³. Phonon drag and polarons are left out, and whether the crystal can be so doped or so heated isn't calculated."], "caution": "Some of these results are doubtful; see the notes after them.", "values": {"net_doping_per_cm3": [1e+18, 1e+19, 1e+20, 1e+21], "seebeck_coefficient_microvolt_per_K": {"300 K": [6, 6, 6, 6], "600 K": [12, 12, 12, 10], "900 K": [16, 16, 16, 15]}, "seebeck_coefficient_with_scattering_by_density_of_states_microvolt_per_K": {"300 K": [0, 0, 0, 1], "600 K": [-3, -3, -2, 3], "900 K": [-5, -5, -4, 3]}, "seebeck_coefficient_by_axis_microvolt_per_K": {"a": {"300 K": [3, 3, 3, 4], "600 K": [7, 7, 7, 8], "900 K": [11, 11, 11, 11]}, "b": {"300 K": [5, 5, 5, 6], "600 K": [9, 9, 10, 11], "900 K": [13, 13, 13, 15]}, "c": {"300 K": [10, 10, 10, 6], "600 K": [20, 20, 20, 12], "900 K": [27, 27, 26, 18]}}, "conductivity_over_relaxation_time_1e18_per_ohm_m_s": {"300 K": [250, 250, 250, 240], "600 K": [250, 250, 250, 240], "900 K": [250, 250, 250, 240]}, "conductivity_over_relaxation_time_by_axis_1e18_per_ohm_m_s": {"a": {"300 K": [200, 200, 200, 190], "600 K": [200, 200, 200, 190], "900 K": [200, 200, 200, 190]}, "b": {"300 K": [350, 350, 340, 330], "600 K": [340, 340, 340, 330], "900 K": [340, 340, 340, 320]}, "c": {"300 K": [210, 210, 210, 200], "600 K": [220, 220, 220, 200], "900 K": [230, 230, 230, 210]}}, "undoped_seebeck_coefficient_microvolt_per_K": {"300 K": 6, "600 K": 12, "900 K": 16}, "undoped_seebeck_coefficient_with_scattering_by_density_of_states_microvolt_per_K": {"300 K": 0, "600 K": -3, "900 K": -5}, "undoped_seebeck_coefficient_by_axis_microvolt_per_K": {"a": {"300 K": 3, "600 K": 7, "900 K": 11}, "b": {"300 K": 5, "600 K": 9, "900 K": 13}, "c": {"300 K": 10, "600 K": 20, "900 K": 27}}, "undoped_conductivity_over_relaxation_time_1e18_per_ohm_m_s": {"300 K": 250, "600 K": 250, "900 K": 250}, "undoped_conductivity_over_relaxation_time_by_axis_1e18_per_ohm_m_s": {"a": {"300 K": 200, "600 K": 200, "900 K": 200}, "b": {"300 K": 350, "600 K": 340, "900 K": 340}, "c": {"300 K": 210, "600 K": 220, "900 K": 230}}, "undoped_carriers_of_each_sign_per_cm3": {"300 K": 2.3e+21, "600 K": 2.4e+21, "900 K": 2.5e+21}, "fermi_level_above_the_conduction_band_bottom_eV": {"300 K": [0.75, 0.75, 0.75, 0.82], "600 K": [0.75, 0.75, 0.76, 0.82], "900 K": [0.76, 0.76, 0.76, 0.82]}, "conductivity_mass_in_electron_masses": {"300 K": [0.6, 0.6, 0.6, 0.62], "600 K": [0.61, 0.61, 0.61, 0.63], "900 K": [0.63, 0.63, 0.63, 0.66]}, "seebeck_mass_in_electron_masses": {"300 K": [0.8, 0.8, 0.8, 0.83], "600 K": [0.81, 0.81, 0.81, 0.84], "900 K": [0.82, 0.82, 0.82, 0.84]}, "overlap_of_these_bands_eV": 1.32}, "structure": {"cell": {"a": 5.805, "b": 6.389, "c": 6.623}, "sites": [["Ba", "2a", 0, 0, 0], ["Ni", "4f", 0.2301, 0.5, 0], ["P", "4h", 0, 0.2495, 0.5], ["P", "4j", 0.5, 0, 0.239]], "relaxed_in": "r²SCAN", "starting_structure": "a calculated one from the Materials Project"}, "ground_state": {"method": "r²SCAN", "program": "dft", "energy_above_hull_meV_per_atom": 0, "magnetic_order": "none"}, "notes_on_the_results": {"notes": ["The undoped crystal's own electrons and holes change the coefficient by 10 μV/K or more up to 10²¹ per cm³ at 300 K, up to 10²¹ at 600 K and up to 10²¹ at 900 K, and the second set's often at heavier doping and lower temperature too. Those values, of which some even have their sign reversed, hang on the overlap, and on giving electrons and holes the same relaxation time. r²SCAN can close a real gap. HSE06 gives these bands no gap.", "The bands have an overlap of 1.32 eV, against an overlap of 1.29 eV without spin–orbit coupling. A narrow gap or an overlap can change much with the method, and these results with it.", "Within 0.3 eV of their bottom, the conduction bands have minima at a point near k = (0.13, 0, 0.01) (2 valleys). Here k is in the reciprocal axes of the conventional cell. Valleys with a barrier of under 15 meV between them count as one.", "BoltzTraP2 interpolated the bands from 844 k-points that symmetry leaves distinct, and misses further points in and around the overlap by about 6 meV.", "If the real crystal has a gap, even HSE06 may leave it too narrow or closed, since the structure was relaxed without one, which can move the bonds that set it.", "The undoped values hang on the overlap, and the coefficient above all on the assumption that electrons and holes have the same relaxation time. At 600 and 900 K the two sets disagree even in its sign, so the bands alone don't settle it.", "No doping that was calculated gives the coefficient the carriers' own sign, so they have no power factor."]}, "run_times": {"this_property": ["r²SCAN+SOC single point with band energies, 4 runs (7 atoms, 500 k-points): from 13 s (bands at 58 k-points) to 31 s (bands at 267 k-points) on 16 vCPUs (AMD EPYC), summing to 1.7 min.", "BoltzTraP2, band interpolation and Boltzmann transport (7 atoms, 8 bands, 844 irreducible k-points): 32 s on 4 vCPUs (AMD EPYC).", "BoltzTraP2, band interpolation and search for valleys (7 atoms, 8 bands, 844 irreducible k-points): 28 s on 4 vCPUs (AMD EPYC).", "Together these used 31 vCPU-minutes."]}}